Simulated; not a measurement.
{"material": "amorphous SiO₂/largely crystalline HfO₂ with an oxide layer of 50% Be and 50% V, at 10.9×10¹⁴ cations/cm²", "family": "thinner and thicker dipole layers between amorphous silica and largely crystalline hafnia", "design": {"dopant": "V", "codopant": "Be", "share": 50, "cations": 12}, "added_cations_1e14_per_cm2": {"Be": 5.44, "V": 5.44}, "method": "Learned potentials made this structure. NEP89 quenched the two films, and PET-MAD relaxed them, and then, with every mass set to 25 u, melted the middle of the stack at 5000 K, held it at 3200 K for 4.5 ps, cooled it to 1400 K in 9 ps and then to 100 K, and relaxed it. r²SCAN at 500 eV (PAW, Γ point, dipole correction) then relaxed it for up to 12 steps, towards 0.12 eV/Å. Atoms tagged 0 stayed where the potentials put them, and those tagged 2 moved as one body. The undoped stacks' and crystalline oxides' values were calculated beforehand in the DFT code, with the same PAW files. A threshold shift is the vacuum step of a blank, which is the same stack with a layer of HfO₂, less this stack's. The blank's layer has as many cations as this one. What HSE06 adds to the blank is taken from a blank with eight. No cell was tested for whether bonds still join the silica to the hafnia.", "check_against_measurements": "At this dose the method failed its check. With La, Al and Y, mean shifts from the blank were 0.37 V off, where predicting no shift gives 0.29, though the three came out in the measured order. From the stack with no layer, which wasn't the check's zero, they were 0.20 V off. The measured values were interpolated or scaled from other doses, and the other elements and quantities are unchecked at this one. No measured shift was compared for Be. No measured shift was compared for V.", "limits": "There is no silicon channel, gate metal or fixed charge, and the layer was put at the interface by hand. The potentials have no explicit long-range electrostatics. PET-MAD's energies favour large dipoles more than r²SCAN's do, so it probably exaggerates differences between layers. The slab's free faces can set its gap. The melt's height is fixed by an assumed volume for each oxide, which the added thickness mostly repeats.", "note": "This is one small glass. Its step scatters from glass to glass by 0.6 to 1.2 V, depending on the layer, so only the mean of many is a prediction. A state's shares are as the DFT code divides it among the atoms, and another division would give other shares.", "zero_of_the_shifts": "The blank only adds HfO₂ to HfO₂, which should shift nothing, yet its vacuum step lies 0.41 ± 0.05 V from that of the stack with no layer, for an unknown cause. So the zero of these shifts is unsure by about that much, and those from the blank were mostly more negative than the measured ones. This layer's mean shift is negative from the blank and positive from the stack with no layer, so the calculation doesn't show which way it moves a threshold.", "threshold_shift_of_all_cells_V": {"mean": -0.042, "standard_error": 0.078, "cells": 124, "mean_from_the_stack_with_no_layer": 0.357}, "r2SCAN": {"vacuum_step_hafnia_less_silica_eV": -0.884, "slab_gap_eV": 1.81, "highest_filled_state_shares": {"Si": 0.0, "O": 0.95, "Hf": 0.05, "V": 0.0, "Be": 0.0}, "lowest_empty_state_shares": {"Si": 0.0, "O": 0.28, "Hf": 0.01, "V": 0.69, "Be": 0.01}, "threshold_shift_V": 0.179, "largest_force_left_eV_per_angstrom": 1.074, "dopants": {"Be": {"effective_coordination_number": 3.27, "oxygen_bond_angstrom": 1.578, "share_of_its_oxygens_on_Si": 0.16, "share_of_its_oxygens_on_Hf": 0.58}, "V": {"effective_coordination_number": 3.75, "oxygen_bond_angstrom": 1.714, "share_of_its_oxygens_on_Si": 0.14, "share_of_its_oxygens_on_Hf": 0.43}}, "Si_O_Si_bridges": 45, "oxygens_on_one_Si": 6, "O_O_bonds": 0}, "structure_from_the_learned_potentials": {"cell_angstrom": [10.5, 10.5, 30.0], "elements": "Si Si O O Si O Si O O O O O Si O O O Si O O O O Si O O Si O O O O O Si O O O O O O Si O O Si O O O Si O O O O O O Si O Si O O O Si O Si Si O Si Si Si Si Si O Si O Si O O O O Hf O Hf O O Hf O O Hf Hf Hf O Hf Hf O Hf O O O O O O O O Hf Hf O O O Hf Hf O Hf O O O O O Hf O O Hf Hf O O O Hf O O O O O Hf O O O Hf Hf O O O O Hf Hf Hf O O O O O V O O O O O O Be V Be O O Be O V Be V O O O O V Be O Be O O O O O V O", "tags": "111011001010100101001111001110011000111011100111001000000111101000000110222122221111121121111222212122212212221121122211112111211122212211212121111111111111111111111111111111111", "positions_angstrom": [[9.684, 8.026, 11.599], [9.399, 3.735, 11.707], [9.639, 7.47, 10.09], [8.092, 8.083, 7.827], [0.103, 2.455, 9.148], [7.463, 9.141, 14.249], [3.524, 4.917, 7.852], [3.116, 3.634, 6.908], [1.493, 0.912, 12.009], [4.098, 6.416, 5.36], [3.892, 3.196, 11.316], [0.769, 2.7, 5.931], [10.285, 7.041, 14.329], [2.774, 8.664, 6.33], [2.64, 6.227, 7.493], [7.589, 1.562, 9.846], [5.498, 5.743, 5.992], [10.352, 3.474, 10.4], [1.29, 6.825, 5.404], [4.812, 10.078, 5.924], [4.188, 8.332, 10.241], [4.42, 4.619, 10.684], [10.287, 4.162, 13.003], [3.933, 0.408, 10.867], [6.309, 0.128, 6.118], [5.06, 5.32, 7.499], [5.656, 8.366, 12.387], [3.17, 5.603, 16.303], [3.418, 4.736, 9.428], [6.863, 2.955, 7.562], [2.055, 2.389, 6.887], [5.128, 2.014, 9.259], [0.142, 8.552, 14.98], [10.346, 6.828, 7.746], [1.585, 2.335, 8.446], [8.13, 5.674, 8.84], [9.485, 7.804, 17.304], [7.436, 1.401, 11.463], [6.372, 5.76, 19.084], [6.619, 6.899, 5.936], [0.74, 0.057, 10.908], [10.429, 0.968, 9.802], [8.306, 4.903, 11.33], [3.594, 10.123, 8.359], [2.75, 7.057, 6.099], [5.991, 4.411, 10.233], [6.496, 6.89, 10.408], [7.477, 10.362, 11.907], [6.418, 1.572, 5.359], [9.166, 7.465, 5.505], [10.161, 9.557, 11.58], [3.431, 10.082, 6.753], [10.021, 4.987, 5.994], [7.791, 7.989, 6.219], [2.642, 0.963, 6.389], [6.151, 4.342, 5.385], [6.517, 0.387, 7.704], [5.145, 7.404, 11.164], [0.0, 7.189, 12.715], [3.387, 9.705, 9.899], [4.636, 1.848, 10.784], [9.66, 3.036, 7.914], [7.252, 5.449, 10.206], [9.029, 7.041, 8.666], [10.364, 6.546, 6.135], [6.956, 3.012, 5.928], [6.589, 1.735, 8.589], [8.534, 3.008, 5.532], [9.867, 3.431, 6.34], [8.55, 2.371, 12.094], [7.146, 8.969, 12.65], [7.341, 9.453, 5.666], [5.976, 7.398, 24.635], [8.368, 9.147, 22.627], [3.169, 0.397, 24.582], [4.509, 4.066, 15.7], [5.647, 2.148, 22.824], [9.785, 0.394, 23.113], [5.976, 0.398, 24.635], [3.119, 9.149, 22.625], [10.451, 7.292, 19.182], [3.353, 7.173, 14.502], [8.29, 4.208, 16.765], [3.015, 2.117, 20.542], [5.46, 3.956, 19.155], [7.12, 9.147, 24.212], [8.936, 5.887, 18.777], [8.499, 2.393, 20.426], [4.534, 7.398, 23.108], [1.696, 3.65, 20.59], [0.286, 10.376, 19.6], [1.47, 7.964, 17.365], [2.559, 4.373, 14.227], [5.647, 5.647, 22.823], [3.118, 2.149, 22.626], [0.727, 0.394, 24.638], [3.118, 5.651, 22.626], [7.011, 7.523, 20.754], [8.417, 3.899, 24.587], [7.958, 5.7, 20.532], [1.872, 5.645, 24.213], [5.976, 3.899, 24.637], [0.397, 9.146, 22.825], [5.09, 8.87, 15.403], [7.121, 5.647, 24.213], [1.872, 2.146, 24.213], [10.146, 10.129, 17.657], [7.121, 2.147, 24.213], [0.726, 3.896, 24.641], [3.167, 3.898, 24.581], [9.237, 1.762, 16.396], [4.131, 7.134, 20.78], [8.368, 2.149, 22.629], [8.196, 6.217, 16.789], [6.022, 0.811, 14.341], [3.168, 7.398, 24.584], [9.784, 7.395, 23.113], [4.535, 3.899, 23.109], [4.188, 2.355, 18.932], [4.513, 0.445, 16.933], [1.1, 8.688, 19.976], [2.811, 5.452, 20.587], [0.396, 5.646, 22.826], [0.885, 6.011, 14.832], [9.494, 7.206, 21.025], [3.774, 5.229, 18.847], [0.396, 2.146, 22.828], [5.46, 7.499, 19.338], [4.256, 3.951, 20.987], [4.5, 0.586, 20.812], [0.728, 7.396, 24.638], [1.873, 9.144, 24.212], [9.784, 3.895, 23.114], [1.04, 5.689, 19.535], [8.417, 7.398, 24.588], [8.417, 0.396, 24.586], [7.04, 3.839, 20.533], [5.335, 0.676, 18.989], [4.536, 0.399, 23.11], [8.037, 9.206, 17.913], [5.646, 9.148, 22.822], [0.423, 3.821, 16.093], [8.368, 5.65, 22.628], [4.358, 6.007, 11.549], [5.621, 5.989, 15.475], [0.938, 3.83, 14.377], [7.236, 0.045, 16.656], [3.508, 1.063, 14.078], [5.877, 1.801, 11.875], [8.865, 6.578, 14.945], [3.099, 2.54, 16.296], [7.034, 1.588, 19.266], [2.087, 1.299, 13.305], [9.605, 3.141, 17.064], [3.417, 6.131, 17.685], [4.211, 7.462, 17.583], [9.657, 0.781, 20.974], [8.272, 8.459, 21.026], [5.166, 3.238, 14.14], [4.496, 7.232, 15.726], [0.333, 4.113, 19.953], [3.263, 0.946, 15.893], [1.845, 0.98, 19.507], [1.871, 10.404, 16.158], [6.165, 9.366, 18.988], [5.649, 3.702, 17.215], [6.383, 10.026, 15.28], [5.027, 1.832, 13.68], [1.145, 2.196, 14.18], [2.406, 5.915, 14.904], [9.58, 4.11, 20.986], [1.808, 9.568, 10.154], [9.9, 2.931, 18.882], [8.87, 9.157, 19.704], [6.936, 7.647, 17.336], [0.66, 9.114, 16.543], [8.182, 7.889, 12.146]]}, "structure_after_r2SCAN": {"cell_angstrom": [10.5, 10.5, 30.0], "elements": "Si Si O O Si O Si O O O O O Si O O O Si O O O O Si O O Si O O O O O Si O O O O O O Si O O Si O O O Si O O O O O O Si O Si O O O Si O Si Si O Si Si Si Si Si O Si O Si O O O O Hf O Hf O O Hf O O Hf Hf Hf O Hf Hf O Hf O O O O O O O O Hf Hf O O O Hf Hf O Hf O O O O O Hf O O Hf Hf O O O Hf O O O O O Hf O O O Hf Hf O O O O Hf Hf Hf O O O O O V O O O O O O Be V Be O O Be O V Be V O O O O V Be O Be O O O O O V O", "tags": "111011001010100101001111001110011000111011100111001000000111101000000110222122221111121121111222212122212212221121122211112111211122212211212121111111111111111111111111111111111", "positions_angstrom": [[9.631, 8.078, 11.61], [9.357, 3.746, 11.684], [9.565, 7.503, 10.106], [8.092, 8.083, 7.827], [0.094, 2.436, 9.134], [7.234, 9.418, 14.274], [3.524, 4.917, 7.852], [3.116, 3.634, 6.908], [1.492, 1.012, 11.802], [4.098, 6.416, 5.36], [3.817, 3.166, 11.248], [0.769, 2.7, 5.931], [10.133, 7.199, 14.303], [2.774, 8.664, 6.33], [2.64, 6.227, 7.493], [7.588, 1.605, 9.84], [5.498, 5.743, 5.992], [10.336, 3.426, 10.41], [1.29, 6.825, 5.404], [4.812, 10.078, 5.924], [4.187, 8.3, 10.2], [4.382, 4.617, 10.682], [10.198, 4.274, 12.969], [3.958, 0.371, 10.845], [6.309, 0.128, 6.118], [5.06, 5.32, 7.499], [5.601, 8.376, 12.378], [3.107, 5.866, 16.171], [3.385, 4.752, 9.424], [6.863, 2.955, 7.562], [2.055, 2.389, 6.887], [5.108, 2.004, 9.212], [0.013, 8.807, 14.702], [10.346, 6.828, 7.746], [1.585, 2.335, 8.446], [8.13, 5.674, 8.84], [9.526, 8.147, 17.115], [7.415, 1.443, 11.45], [6.793, 6.074, 18.579], [6.619, 6.899, 5.936], [0.719, 0.052, 10.812], [10.382, 0.916, 9.687], [8.257, 4.884, 11.295], [3.594, 10.123, 8.359], [2.75, 7.057, 6.099], [5.942, 4.418, 10.197], [6.492, 6.89, 10.427], [7.366, 10.408, 11.866], [6.418, 1.572, 5.359], [9.166, 7.465, 5.505], [10.154, 9.596, 11.562], [3.431, 10.082, 6.753], [10.021, 4.987, 5.994], [7.791, 7.989, 6.219], [2.642, 0.963, 6.389], [6.151, 4.342, 5.385], [6.517, 0.387, 7.704], [5.128, 7.394, 11.164], [-0.068, 7.182, 12.69], [3.381, 9.672, 9.885], [4.591, 1.835, 10.719], [9.66, 3.036, 7.914], [7.216, 5.445, 10.18], [9.029, 7.041, 8.666], [10.364, 6.546, 6.135], [6.956, 3.012, 5.928], [6.589, 1.735, 8.589], [8.534, 3.008, 5.532], [9.867, 3.431, 6.34], [8.53, 2.383, 12.11], [7.048, 9.056, 12.699], [7.341, 9.453, 5.666], [6.176, 7.815, 24.333], [8.568, 9.564, 22.326], [3.368, 0.814, 24.281], [4.54, 4.551, 15.312], [5.847, 2.565, 22.522], [9.985, 0.811, 22.811], [6.176, 0.815, 24.334], [3.319, 9.566, 22.324], [10.684, 7.914, 18.903], [2.85, 7.636, 14.468], [8.372, 4.44, 16.663], [3.165, 2.606, 20.23], [5.76, 4.229, 18.806], [7.32, 9.564, 23.911], [9.374, 6.19, 18.569], [8.577, 2.78, 20.157], [4.734, 7.815, 22.807], [1.973, 4.244, 20.41], [0.24, 11.167, 19.057], [1.506, 8.448, 17.06], [2.407, 4.801, 14.031], [5.847, 6.064, 22.521], [3.318, 2.566, 22.324], [0.926, 0.811, 24.337], [3.318, 6.068, 22.324], [7.233, 7.901, 20.338], [8.616, 4.315, 24.285], [8.228, 6.122, 20.221], [2.072, 6.062, 23.912], [6.176, 4.316, 24.335], [0.597, 9.563, 22.524], [4.795, 9.363, 14.967], [7.321, 6.064, 23.912], [2.071, 2.562, 23.912], [10.121, 10.543, 17.109], [7.321, 2.563, 23.912], [0.926, 4.312, 24.34], [3.367, 4.314, 24.28], [8.982, 2.04, 15.671], [4.452, 7.595, 20.523], [8.568, 2.566, 22.327], [8.271, 6.483, 16.823], [6.138, 1.308, 14.261], [3.368, 7.815, 24.283], [9.984, 7.812, 22.812], [4.735, 4.315, 22.807], [4.283, 2.798, 18.564], [4.588, 0.78, 16.572], [1.133, 9.504, 19.499], [3.22, 5.956, 20.31], [0.596, 6.062, 22.525], [0.643, 6.214, 15.039], [9.698, 7.724, 20.722], [4.219, 5.774, 18.59], [0.596, 2.563, 22.527], [5.685, 7.796, 18.925], [4.548, 4.341, 20.658], [4.556, 1.019, 20.479], [0.928, 7.812, 24.336], [2.073, 9.561, 23.911], [9.984, 4.312, 22.812], [1.378, 6.405, 19.523], [8.617, 7.815, 24.286], [8.617, 0.813, 24.284], [7.266, 4.338, 20.316], [5.355, 1.047, 18.66], [4.736, 0.816, 22.809], [8.11, 9.586, 17.578], [5.846, 9.565, 22.521], [0.475, 3.773, 15.953], [8.568, 6.066, 22.327], [4.334, 6.002, 11.55], [5.311, 6.508, 14.907], [0.927, 3.986, 14.248], [7.106, 0.491, 16.563], [3.644, 1.365, 13.707], [5.849, 1.906, 11.807], [8.681, 6.825, 14.883], [3.206, 2.875, 15.902], [6.864, 2.246, 19.038], [2.2, 1.53, 12.98], [9.467, 3.147, 16.671], [3.6, 6.51, 17.416], [4.248, 7.899, 17.23], [9.762, 1.19, 20.714], [8.459, 8.904, 20.697], [5.142, 3.655, 13.752], [4.26, 7.747, 15.372], [0.729, 5.008, 20.063], [3.337, 1.298, 15.486], [1.872, 1.659, 19.149], [1.912, 10.785, 15.704], [6.223, 9.744, 18.734], [5.708, 4.212, 16.802], [6.188, 10.492, 15.208], [5.173, 2.219, 13.356], [1.316, 2.42, 13.889], [2.166, 6.217, 14.937], [9.836, 4.458, 20.562], [1.799, 9.527, 10.126], [9.621, 2.402, 18.384], [8.936, 9.674, 19.351], [6.975, 8.032, 17.046], [0.693, 9.518, 16.128], [8.15, 8.024, 12.231]]}, "run_times": ["melt and quench of 2 cells with the learned potential PET-MAD, 64 runs (177 atoms): 2,160 to 5,797 s each on 4 vCPUs (AMD EPYC, Intel Xeon).", "r²SCAN relaxation, 128 runs (177 atoms): 133 to 955 s each on 16 vCPUs (AMD EPYC, Intel Xeon).", "HSE06 single point, 4 runs (177 atoms): 702 to 1,275 s each on 16 vCPUs (AMD EPYC, Intel Xeon)."]}